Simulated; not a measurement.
{"formula": "EuO", "space_group": "Fm-3m", "property": "relaxed structure and ground state", "method": {"name": "B3LYP", "program": "our DFT code", "in_general": "The crystal is relaxed with density functional theory in our DFT code, a plane-wave PAW code, using B3LYP, a hybrid functional that was fitted to molecules, with a fifth of exact exchange, with spin. DFT starts from a learned potential's guess (PET-MAD or PET-OMat) where that lies near the starting structure, and from the starting structure too where the guess goes far. A few collinear magnetic orders are tried wherever a moment survives, and the relaxation keeps the starting symmetry unless such an order lowers it. All this is at 0 K, for perfectly ordered crystals, without zero-point energy, spin–orbit coupling, a Hubbard U or long-range dispersion forces. Here r²SCAN relaxes each crystal first and searches its magnetic orders. B3LYP then relaxes it again on a coarser k-mesh, and its energy is corrected to the usual mesh by the change that r²SCAN shows between the two. In HSE06, where we tested it, that leaves an error of about 2 meV per atom in an insulator, and up to 20 in a metal. Where both functionals give a crystal no moments and a gap of over 0.15 eV, and r²SCAN shows that the coarser mesh displaces its structure, that is corrected in the same way.", "caveats": ["With divalent europium a hybrid's gap can depend on the code. In HSE06, on the same structures of 18 such crystals, VASP's gap was 6 to about 75% narrower than that of our DFT code, with a median of 13%. The difference was mostly about 0.2 eV, so it matters most in narrow gaps. Our DFT code is probably nearer to HSE06's own result, since its all-electron and PAW gaps agreed within 3% in three such crystals, though no independent code has confirmed that."]}, "notes": ["Eu's 4f electrons are in the valence. Functionals often place such levels poorly, and we haven't tested B3LYP on them."], "caution": "Some of these results are doubtful; see the notes after them.", "structure": {"cell": {"a": 5.179}, "sites": [["Eu", "4a", 0, 0, 0], ["O", "4b", 0.5, 0.5, 0.5]], "relaxed_in": "B3LYP", "starting_structure": "a measured one from the Crystallography Open Database", "before_relaxation": {"space_group": "Fm-3m", "cell": {"a": 5.144}, "sites": [["Eu", "4a", 0, 0, 0], ["O", "4b", 0.5, 0.5, 0.5]]}}, "values": {"volume_Å3_per_atom": 17.36, "density_g_per_cm3": 8.03, "formation_energy_eV_per_atom": -2.927, "band_gap_eV": 0.69, "least_direct_gap_eV": 0.78, "magnetic_order": "ferromagnetic", "net_spin_moment_μB_per_formula_unit": 7.0, "largest_atomic_spin_moment_μB": 6.78}, "measured": ["Measured at an unlisted temperature: a = 5.144 Å (Wyckoff, Crystal Structures, volume 1, 1963; COD 9008633). The relaxed volume is 2.1% larger."], "notes_on_the_results": {"notes": ["Relaxed EuO: space group Fm-3m, 2 atoms in the primitive cell, 17.36 Å³ per atom, 8.03 g/cm³", "Neighbours: Eu has 6 O at 2.59 Å [EuO₆ octahedron]. O has 6 Eu at 2.59 Å. The shortest Eu–Eu distance is 3.66 Å.", "Formation energy: −2.927 eV per atom, from distorted bcc Eu (space group Cmme, antiferromagnetic in the lowest state that our search found in B3LYP) and O₂ molecules.", "Magnetism: ferromagnetic, with a net moment of 7.00 μB per formula unit (μ₀M = 2.349 T). The pairs that O bridges at over 140° are Eu–O–Eu at 5.18 Å (180°). The moments within atomic spheres, whose radii are about 0.4 of each atom's shortest bond and so grow with it, are Eu 6.78, O −0.05 μB. r²SCAN searched the magnetic orders from six collinear starts, and its best with opposed spins was then relaxed in B3LYP too. In B3LYP that lies 13.2 meV per Eu above parallel spins. r²SCAN ranked the orders without a gap, which changes the couplings, so an order that wasn't tried in B3LYP may lie lower. In r²SCAN itself, the best order with opposed spins lies 43 meV per Eu above parallel spins.", "B3LYP began from r²SCAN's result, and ran on a coarser k-mesh. r²SCAN makes this crystal a metal, unlike B3LYP, so it can't correct the energy for that mesh, which may leave it off by a few meV per atom.", "r²SCAN had relaxed the crystal to 16.07 Å³ per atom.", "Band gap (B3LYP): 0.69 eV, indirect, from Γ to X. Both edges belong to the majority spin. The least direct gap within one spin is 0.78 eV, at X. On this structure r²SCAN has no gap."]}, "run_times": {"this_calculation": ["Our DFT code, r²SCAN single point, 11 runs (spin-polarised): from 5 s (2 atoms, 7×7×7 k-mesh) to 41 s (4 atoms, 864 k-points) on 4 vCPUs (Intel Xeon), summing to 2.9 min.", "Our DFT code, r²SCAN single point (8 atoms, 2,000 k-points, spin-polarised): 53 s on 16 vCPUs (Intel Xeon).", "Our DFT code, r²SCAN relaxation, 4 runs (spin-polarised): from 16 s (2 atoms, 14×14×14 k-mesh, 4 steps) to 2.6 min (4 atoms, 576 k-points, 5 steps) on 4 vCPUs (Intel Xeon), summing to 3.9 min.", "Our DFT code, r²SCAN relaxation, 2 runs (spin-polarised): 62 s (4 atoms, 3,042 k-points, 2 steps) and 2.1 min (8 atoms, 432 k-points, 5 steps) on 16 vCPUs (Intel Xeon).", "Our DFT code, r²SCAN+U single point, 13 runs (spin-polarised): from 2 s (2 atoms, 7×7×7 k-mesh) to 75 s (2 atoms, 20×20×20 k-mesh) on 4 vCPUs (Intel Xeon), summing to 4.0 min.", "Our DFT code, r²SCAN+U single point (8 atoms, 2,000 k-points, spin-polarised): 98 s on 16 vCPUs (Intel Xeon).", "Our DFT code, r²SCAN+U search for the lowest filling of the orbitals, 2 runs (2 atoms, 4×4×4 k-mesh, spin-polarised, light settings): 2 to 6 s each on 4 vCPUs (Intel Xeon).", "Our DFT code, B3LYP single point, 6 runs (spin-polarised): from 21 s (2 atoms, 432 k-points) to 3.0 min (4 atoms, 864 k-points) on 16 vCPUs (Intel Xeon), summing to 8.1 min.", "Our DFT code, PBEsol+U single point, 6 runs (spin-polarised): from 1 s (2 atoms, 4×4×4 k-mesh) to 3 s (4 atoms, 32 k-points) on 4 vCPUs (Intel Xeon), summing to 14 s.", "Our DFT code, PBEsol+U search for the lowest filling of the orbitals, 3 runs (spin-polarised, light settings): from 2 s (2 atoms, 4×4×4 k-mesh) to 8 s (4 atoms, 32 k-points) on 4 vCPUs (Intel Xeon), summing to 13 s.", "Our DFT code, B3LYP relaxation, 2 runs (spin-polarised, 5 steps): 16 min (2 atoms, 12×12×12 k-mesh) and 31 min (4 atoms, 864 k-points) on 16 vCPUs (Intel Xeon).", "Our DFT code, r²SCAN single point with band energies, 2 runs (2 atoms, 18×18×18 k-mesh, spin-polarised): 10 s (bands at 3 k-points) and 16 s (bands at 199 k-points) on 4 vCPUs (Intel Xeon).", "Our DFT code, B3LYP single point with band energies, 3 runs (2 atoms, 432 k-points, spin-polarised): from 32 s (bands at 1 k-point) to 66 s (bands at 4 k-points) on 16 vCPUs, summing to 2.4 min.", "Together these used 18 vCPU-hours."]}}